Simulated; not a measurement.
{"material": "amorphous Si₅₄B₄₆ at 2.267 g/cm³", "family": "covalent amorphous films", "design": {"base": "B", "second": "Si", "second_percent": 54, "third": null, "third_percent": 0, "fourth": null, "fourth_percent": 0, "packing": 96}, "nominal_atomic_percent": {"B": 46.0, "Si": 54.0}, "method": "One cell of this glass, which learned potentials quenched from the melt and DFT then relaxed. One cell's values scatter about the glass's. Springs hindered gas molecules from forming while it was hot, and where there is Si they also hinder any O from bonding to C or H. The density is an input. So fast a quench leaves far more dangling bonds than a real film has, and the composition may really crystallise or unmix. VASP then calculated the cells in r²SCAN+rVV10 at one k-point, without spin. A cell counts as relaxed if no force is over 0.15 eV/Å. A learned potential proposes how the ions follow a strain or a field, and directions in which it slides are pinned. That can leave one cell's modulus a fifth too high. The moduli are Voigt's averages, an upper bound. Neighbours are counted within 0.4 Å of the sum of their covalent radii but not across four-membered rings, and their means are over the atoms other than hydrogen. The mean bond length averages each kind of bond's median, and leaves out bonds to hydrogen. The formation energy is from the elements' crystals and molecules, whose runs had their own cutoff and k-meshes, with no correction. The electrons' responses are plain r²SCAN's. The spectrum is of independent electrons on a finer mesh, with the empty bands raised by HSE06's shift. The index is at 633 nm, from ε∞ in a finite field, with that spectrum's dispersion. A defect's absorption can pull a cell's index below √ε∞.", "check_against_measurements": {"summary": "Against measurements on deposited films, at their measured densities, this method's mean error, and its root-mean-square error in a change, were: Young's modulus 15% high and 31% (9 cases, and 4 with no value); index 31% high and 76% (10 cases, and 7 with no value); dielectric constant κ 4% low and 23% (13 cases, and 1 with no value). Over amorphous materials of all sorts, they were 1% high and 2% for 50 bond lengths, and 1% high and 13% for 53 coordination numbers. The index did no better than predicting no change. No formation energy or thermal conductivity was compared.", "properties": {"Young's modulus": {"bar": "missed, with an error in a change of 31%, against a bar of 22% and 143% for predicting no change", "least_change_taken_as_resolved": "37%"}, "dielectric constant κ": {"bar": "missed, with an error in a change of 23%, against a bar of 15% and 40% for predicting no change", "least_change_taken_as_resolved": "27%"}, "mean bond length": {"bar": "missed, with an error in a change of 2.7% among films, against a bar of 2% and 22% for predicting no change", "least_change_taken_as_resolved": "4%"}, "mean coordination number": {"bar": "missed, with an error in a change of 13% (15% among films), against a bar of 10% and 69% for predicting no change", "least_change_taken_as_resolved": "17%"}}, "failed": {"refractive index": "an error in a change of 76%, against a bar of 3.5% and 18% for predicting no change"}}, "atoms_in_the_cell": {"B": 46, "Si": 54}, "density_g_per_cm3": 2.267, "youngs_modulus_gpa": 139.452, "mean_coordination": 4.7, "mean_bond_length_angstrom": 2.053, "formation_energy_ev_per_atom": 0.296, "pressure_gpa": -3.732, "bulk_modulus_gpa": 82.304, "shear_modulus_gpa": 57.265, "failures": [], "structure_from_the_learned_potential": {"cubic_cell_side_angstrom": 11.383, "positions_angstrom": {"B": [[4.913, 1.161, 6.424], [10.503, 10.101, 8.659], [2.438, 11.138, 10.406], [10.387, 4.031, 1.063], [5.95, 3.788, 8.009], [10.161, 7.108, 6.713], [8.627, 9.396, 10.922], [11.028, 2.224, 0.673], [9.318, 3.629, 4.046], [3.721, 2.336, 0.619], [4.75, 1.729, 1.869], [3.565, 2.226, 8.79], [8.89, 4.159, 0.106], [3.168, 10.135, 0.428], [10.912, 1.324, 10.424], [0.42, 4.02, 0.047], [4.46, 4.546, 7.329], [1.583, 10.768, 0.482], [5.461, 2.462, 8.998], [1.815, 9.085, 0.988], [6.114, 2.054, 7.428], [2.701, 8.759, 8.009], [4.424, 3.86, 9.022], [10.093, 9.529, 0.555], [0.087, 4.083, 9.701], [9.394, 1.782, 9.668], [9.203, 2.689, 1.071], [3.258, 1.602, 5.942], [2.342, 2.248, 7.324], [10.349, 4.871, 10.806], [8.798, 9.577, 9.192], [9.469, 1.351, 0.023], [3.391, 0.866, 7.499], [0.304, 9.631, 0.451], [7.446, 10.283, 8.439], [5.753, 4.441, 1.238], [8.641, 7.957, 9.972], [5.994, 2.952, 2.345], [9.288, 3.713, 9.668], [0.709, 2.583, 10.484], [8.379, 2.589, 10.841], [2.968, 3.817, 8.034], [4.947, 1.001, 8.213], [10.89, 2.539, 9.1], [5.389, 2.805, 0.696], [9.366, 8.032, 0.198]], "Si": [[7.23, 7.628, 5.473], [2.587, 4.513, 2.868], [2.709, 2.173, 2.487], [7.931, 1.79, 6.573], [8.274, 3.938, 5.681], [4.949, 4.696, 3.09], [4.206, 10.31, 3.873], [9.913, 10.576, 4.915], [1.471, 5.12, 8.529], [2.038, 5.116, 0.663], [4.536, 11.072, 1.721], [0.282, 1.99, 7.279], [1.18, 8.68, 2.862], [1.448, 7.39, 11.309], [2.599, 1.759, 10.462], [4.987, 9.571, 10.986], [7.011, 9.492, 1.079], [2.452, 7.731, 6.331], [5.994, 11.208, 9.543], [4.418, 6.355, 6.512], [6.529, 9.478, 6.828], [2.584, 7.18, 9.312], [8.865, 0.328, 8.336], [5.878, 11.133, 5.294], [6.485, 1.956, 10.645], [8.81, 10.989, 0.805], [3.066, 3.644, 5.977], [2.625, 10.624, 8.507], [8.058, 2.49, 2.832], [10.268, 4.928, 2.886], [10.906, 3.117, 5.206], [4.945, 7.425, 9.879], [10.587, 6.876, 10.554], [10.408, 7.308, 3.115], [5.243, 6.707, 4.354], [5.574, 3.318, 5.917], [7.713, 4.736, 8.602], [3.251, 8.198, 4.152], [8.445, 6.009, 6.754], [1.245, 4.686, 4.822], [4.192, 4.322, 11.145], [10.171, 8.102, 8.459], [7.956, 0.623, 4.476], [4.688, 8.347, 7.745], [0.517, 10.903, 3.643], [8.338, 7.413, 1.759], [7.4, 5.447, 0.686], [0.314, 10.89, 10.115], [10.806, 11.2, 7.001], [7.148, 6.557, 10.016], [2.584, 0.596, 4.341], [0.831, 0.905, 1.723], [9.534, 8.187, 5.102], [0.609, 6.228, 6.557]]}}, "structure_relaxed_by_dft": {"cubic_cell_side_angstrom": 11.383, "positions_angstrom": {"B": [[4.903, 1.112, 6.448], [10.489, 10.146, 8.609], [2.401, 11.157, 10.426], [10.394, 4.059, 1.041], [5.97, 3.797, 8.035], [10.154, 7.09, 6.67], [8.641, 9.413, 10.905], [11.025, 2.243, 0.676], [9.401, 3.669, 4.067], [3.747, 2.323, 0.612], [4.749, 1.724, 1.892], [3.589, 2.222, 8.804], [8.892, 4.186, 0.094], [3.179, 10.088, 0.418], [10.901, 1.323, 10.452], [0.433, 4.033, 0.048], [4.501, 4.559, 7.335], [1.62, 10.793, 0.504], [5.51, 2.461, 8.999], [1.789, 9.091, 1.027], [6.114, 2.025, 7.398], [2.677, 8.718, 8.061], [4.438, 3.863, 9.03], [10.07, 9.576, 0.566], [0.096, 4.073, 9.7], [9.385, 1.803, 9.695], [9.196, 2.728, 1.083], [3.21, 1.506, 5.986], [2.346, 2.24, 7.348], [10.357, 4.88, 10.787], [8.755, 9.574, 9.15], [9.455, 1.378, 0.036], [3.408, 0.822, 7.554], [0.286, 9.639, 0.471], [7.399, 10.281, 8.424], [5.766, 4.465, 1.248], [8.647, 7.965, 9.929], [6.021, 2.988, 2.339], [9.318, 3.704, 9.664], [0.704, 2.582, 10.492], [8.373, 2.618, 10.861], [2.982, 3.805, 8.043], [4.952, 0.997, 8.252], [10.88, 2.531, 9.112], [5.399, 2.797, 0.7], [9.375, 8.055, 0.178]], "Si": [[7.241, 7.649, 5.449], [2.604, 4.473, 2.846], [2.74, 2.113, 2.508], [7.968, 1.691, 6.601], [8.251, 3.876, 5.69], [4.949, 4.695, 3.137], [4.136, 10.293, 3.854], [9.869, 10.586, 4.865], [1.485, 5.11, 8.543], [2.045, 5.143, 0.667], [4.667, 11.029, 1.712], [0.272, 2.024, 7.261], [1.191, 8.665, 2.891], [1.432, 7.404, 11.342], [2.578, 1.773, 10.463], [4.924, 9.521, 10.906], [6.908, 9.569, 1.132], [2.447, 7.714, 6.373], [5.993, 11.19, 9.576], [4.447, 6.385, 6.551], [6.53, 9.502, 6.773], [2.564, 7.145, 9.366], [8.838, 0.32, 8.41], [5.833, 11.11, 5.239], [6.509, 1.959, 10.647], [8.752, 11.018, 0.78], [3.126, 3.589, 5.997], [2.678, 10.582, 8.563], [8.033, 2.521, 2.865], [10.193, 5.013, 2.827], [11.002, 3.116, 5.136], [4.956, 7.37, 9.801], [10.601, 6.883, 10.519], [10.453, 7.344, 3.12], [5.231, 6.731, 4.359], [5.637, 3.354, 5.87], [7.768, 4.705, 8.56], [3.193, 8.18, 4.187], [8.429, 6.001, 6.696], [1.363, 4.663, 4.857], [4.206, 4.331, 11.148], [10.131, 8.116, 8.405], [7.919, 0.616, 4.462], [4.68, 8.437, 7.72], [0.491, 10.892, 3.652], [8.333, 7.454, 1.75], [7.41, 5.456, 0.679], [0.257, 10.868, 10.164], [10.751, 11.245, 6.947], [7.168, 6.543, 9.946], [2.521, 0.562, 4.361], [0.823, 0.908, 1.744], [9.521, 8.217, 5.068], [0.62, 6.203, 6.559]]}}, "run_times": ["melt and quenches on learned NEPs in LAMMPS, and an anneal on PET-MAD-S 1.6, 6 runs (100 atoms): 2,194 to 4,531 s each on 4 vCPUs (AMD EPYC, Intel Xeon).", "r²SCAN+rVV10 relaxation in VASP, 6 runs (100 atoms): 319 to 871 s each on 16 vCPUs (AMD EPYC, Intel Xeon).", "r²SCAN response to a field in VASP, with no result, 3 runs: 39 to 54 s each on 16 vCPUs (AMD EPYC, Intel Xeon).", "r²SCAN+rVV10 elastic constants in VASP, 6 runs (100 atoms): 568 to 1,087 s each on 16 vCPUs (AMD EPYC).", "HSE06 levels in VASP, 4 runs (100 atoms): 44 to 87 s each on 16 vCPUs (AMD EPYC, Intel Xeon).", "r²SCAN optical spectrum in VASP, 4 runs (100 atoms): 339 to 391 s each on 16 vCPUs (AMD EPYC).", "r²SCAN response to a field in VASP (100 atoms): 1,784 s on 16 vCPUs (AMD EPYC).", "r²SCAN+rVV10 force constants in VASP (100 atoms): 391 s on 16 vCPUs (AMD EPYC)."]}